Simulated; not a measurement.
{"formula": "ZrNbFe", "space_group": "Amm2", "property": "electric field gradients and quadrupole couplings", "method": {"name": "r²SCAN", "program": "dft", "known_error": "In our tests on 74 crystals, none a known magnet or with a U, 83 quadrupole couplings lay typically 10% from the measured ones, but small ones can be far off, and in four salts with nearly degenerate d orbitals Fe's Mössbauer splittings were mostly 1.6 to 3 times too large."}, "notes": ["The gradients are for atoms at rest. Vzz is the tensor's principal value of largest size. A coupling is the size of eQVzz/h, for the isotope's tabulated quadrupole moment Q (Stone, IAEA, INDC(NDS)-0833, 2021). A site's number counts its element's sites in the structure's order.", "The remaining notes are on the crystal's structure and ground state.", "r²SCAN puts the magnetic metals Cr, Fe and Co too low in energy beside many of their compounds, so one that has been made can seem unstable, most of all where that element is among its competing phases.", "r²SCAN can give a metal moments that are too large, or that the real one lacks, and can choose the wrong order."], "caution": "The crystal's structure or ground state is in some doubt; see the notes after the results.", "structure": {"cell": {"a": 8.633, "b": 5.361, "c": 9.103}, "sites": [["Zr", "4c", 0.1977, 0, 0], ["Zr", "4c", 0.3231, 0, 0.3321], ["Nb", "4c", 0.2608, 0, 0.6606], ["Nb", "4d", 0, 0.2411, 0.2592], ["Fe", "2a", 0, 0, 0.5054], ["Fe", "2b", 0.5, 0, 0.8408], ["Fe", "4e", 0.5, 0.2383, 0.0801]], "relaxed_in": "r²SCAN", "starting_structure": "a guess, made by putting other elements into another crystal's structure, and relaxing or resizing it with learned potentials"}, "values": {"sites": {"Zr1": {"Vzz_1e21_V_per_m2": -1.29, "asymmetry": 0.57, "isotope": "91Zr", "quadrupole_coupling_size_MHz": 5.49, "highest_NQR_line_MHz": 1.56}, "Zr2": {"Vzz_1e21_V_per_m2": 2.19, "asymmetry": 0.14, "isotope": "91Zr", "quadrupole_coupling_size_MHz": 9.32, "highest_NQR_line_MHz": 2.78}, "Nb1": {"Vzz_1e21_V_per_m2": -3.68, "asymmetry": 0.18, "isotope": "93Nb", "quadrupole_coupling_size_MHz": 28.5, "highest_NQR_line_MHz": 4.74}, "Nb2": {"Vzz_1e21_V_per_m2": 8.16, "asymmetry": 0.43, "Vzz_axis": "towards a neighbouring Nb", "isotope": "93Nb", "quadrupole_coupling_size_MHz": 63.1, "highest_NQR_line_MHz": 10.4}, "Fe1": {"Vzz_1e21_V_per_m2": 1.48, "asymmetry": 0.59}, "Fe2": {"Vzz_1e21_V_per_m2": -3.57, "asymmetry": 0.01}, "Fe3": {"Vzz_1e21_V_per_m2": -2.66, "asymmetry": 0.2}}}, "ground_state": {"method": "r²SCAN", "program": "dft", "energy_above_hull_meV_per_atom": 89, "magnetic_order": "antiferromagnetic", "kind_of_order_is_decided_in_this_method": false}, "notes_on_the_results": {"notes": ["By Löwdin's projections, Nb1's d orbitals hold 4.56 electrons, and dxy + dx²−y² − (dxz + dyz)/2 − dz² is 0.00, with z along the axis of Vzz; Nb2's d orbitals hold 4.51 electrons, and dxy + dx²−y² − (dxz + dyz)/2 − dz² is −0.13, with z along the axis of Vzz. These counts move charge from anions to cations, so they compare only between sites with like neighbours, and to about 0.03 electron. A positive imbalance makes Vzz more positive, but uneven p orbitals, which aren't counted, often outweigh it.", "At Zr1, Zr2, Fe1, Fe2 and Fe3, a coarser mesh of k-points may change the gradient by up to a quarter, or by 0.04 × 10²¹ V/m² where it is small.", "The gradients are those of the magnetic state, whose order, uneven filling of the orbitals or slight distortion can give a site a gradient or an asymmetry that the structure's symmetry forbids. Where it makes a site's atoms differ, the largest is given. Vzz runs from ±2.43 to 3.68 at Nb1, from −1.29 to +1.09 at Zr1 and from +2.08 to +2.19 at Zr2. An NQR line leaves out the hyperfine field of that order, which would split it.", "The remaining notes are on the crystal's structure and ground state.", "The magnetic order is undecided, since the lowest states are too close to rank with confidence.", "In its magnetic order, a distortion shifts atoms by up to 0.01 Å, which is averaged out in the structure that is given."]}, "run_times": {"this_property": ["r²SCAN single point with electric field gradients, 2 runs (24 atoms, spin-polarised): 2.9 min (225 k-points) and 6.3 min (480 k-points) on 16 vCPUs (AMD EPYC).", "r²SCAN single point (24 atoms, 240 k-points, spin-polarised): 4.7 min on 16 vCPUs (AMD EPYC).", "Together these used 3.7 vCPU-hours."]}}